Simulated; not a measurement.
{"formula": "Ag9Zn2Al", "space_group": "P4/mmm", "property": "orbital make-up of the electronic states", "method": {"name": "r²SCAN, with Löwdin's projections of the states", "program": "our DFT code", "known_error": "In our tests on 61 crystals, our DFT code and VASP agreed within 0.05 eV on a centre and 1 point on a share nine times in ten, but another choice of orbitals often changes a share by 10 to 60% of itself, and typically moves a centre by 0.1 eV, or by 0.3 for an early metal's d and 0.7 for a metal's p."}, "notes": ["Our DFT code projects the states on free atoms' orbitals, made orthogonal by Löwdin's method, and our own script averages over energy, so counts and shares are approximate.", "A shell's centre is the mean energy of the middle 80% of its filled states, over all its element's atoms, and its marks are the means around their 10% and 90% points. Its count includes its share of the bonds, so a formally empty shell has one too.", "In our tests against measurement (in arXiv:1505.05245 and arXiv:2007.11150), r²SCAN put the d states of Zn and Cd 1.6 to 3.2 eV too high.", "Energies are from the Fermi level, and states are counted down to −12 eV, or −17 for Zn 3d and Al 3p. A shell may have gaps between its marks, so its centre is a mean and needn't be a level. Weight in a distant band can pull a mark far out, and the centre too.", "Densities of states are of both spins, and are converged to about 5%, except beside narrow peaks and in dips. Those at the Fermi level are averaged over about 0.1 eV, so beside a steep edge they take in its tail."], "caution": "Some of these results are doubtful; see the notes after them.", "structure": {"cell": {"a": 4.044, "c": 12.135}, "sites": [["Ag", "1a", 0, 0, 0], ["Ag", "2e", 0, 0.5, 0.5], ["Ag", "2g", 0, 0, 0.3341], ["Ag", "4i", 0, 0.5, 0.1671], ["Zn", "2h", 0.5, 0.5, 0.3338], ["Al", "1c", 0.5, 0.5, 0]], "relaxed_in": "r²SCAN", "starting_structure": "a calculated one from the Alexandria database"}, "values": {"filled_shells": {"Ag 4d": {"electrons_per_atom": 9.8, "centre_eV": -5.11, "lower_mark_eV": -6.5, "upper_mark_eV": -3.8}, "Zn 3d": {"electrons_per_atom": 10.0, "centre_eV": -7.68, "lower_mark_eV": -7.8, "upper_mark_eV": -7.0}, "Al 3p": {"electrons_per_atom": 2.7, "centre_eV": -3.47, "lower_mark_eV": -6.8, "upper_mark_eV": -0.4}}, "states_at_the_fermi_level_per_eV_per_atom": 0.27, "mean_states_per_eV_per_atom_in_ranges_from_the_fermi_level": {"−1.5 to 0 eV": 0.27, "−0.3 to 0 eV": 0.3, "0 to 0.3 eV": 0.24, "0 to 1.5 eV": 0.25}, "shares_at_the_fermi_level_percent": {"Al 3p": 18, "Ag 4d": 13, "the rest": 69}, "states_at_the_fermi_level_per_eV_per_atom_of_its_element": {"Ag 4d": 0.046, "Zn 3d": 0.004, "Al 3p": 0.59}}, "ground_state": {"method": "r²SCAN", "program": "our DFT code", "energy_above_hull_meV_per_atom": 30, "magnetic_order": "none"}, "notes_on_the_results": {"notes": ["Within 1.5 eV of the Fermi level the density of states, per eV and atom and averaged over about 0.1 eV, is highest (0.31) at −0.30 eV. Within 1.5 eV of the Fermi level it is lowest (0.16) at −1.45 eV.", "The rest of the states lies in shells that aren't named, such as most elements' outer s, or in no orbital, as between the atoms. At the Fermi level it is so large that the named shells are a poor description. Most metals' empty p shells aren't projected on, so their neighbours' counts and shares take in part of that weight."]}, "run_times": {"this_property": ["Our DFT code, r²SCAN single point with density of states (12 atoms, 243 k-points, 1,536-point k-mesh for the density of states): 16 s on 16 vCPUs (Intel Xeon)."]}}